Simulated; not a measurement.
{"formula": "Cs2LiAl3F12", "space_group": "R-3m", "property": "phonon spectrum", "method": {"name": "harmonic phonons by finite displacements in r²SCAN", "program": "The DFT code for the forces and phonopy 4.13 for the interpolation, with our own scripts for the force constants and sums", "known_error": "In our tests of r²SCAN on insulators without moments, the highest optical frequency at Γ, without any longitudinal shift, was typically 1.3% from the measured one (91 crystals) and the entropy at 298 K 1.2% (62), with nine in ten within about 6 and 4%, but one soft polar mode was 30% too low."}, "notes": ["The force constants are from frozen waves at 4 distinct wavevectors, on a superlattice that is at least 13 Å across.", "The LO–TO splitting is from Born charges and ε∞ found by perturbation theory with r²SCAN.", "The optical frequencies at Γ are without the shift of the longitudinal modes.", "The sums over the modes are given whether or not the crystal survives to each temperature, and leave out anharmonicity and thermal expansion.", "An instability between the calculated wavevectors could be missed, as could a weak one to a uniform strain.", "The Debye temperature is that of a Debye spectrum with the same mean frequency, and can lie far from the usual one, which rests on the sound waves.", "The dispersion's lines are in the reciprocal axes of the conventional cell, and run from Γ up to the wave that doubles the primitive cell. A point with * is interpolated, which is least sure for the lowest branches, and can make a real mode imaginary. At ζ = 0 the longitudinal modes have their shift for that direction.", "Wavevectors q are in the reciprocal axes of the conventional cell.", "The remaining notes are on the crystal's structure and ground state.", "The gap of a halide in r²SCAN is typically 25 to 35% too narrow, by our tests."], "values": {"has_imaginary_modes": false, "highest_frequency_cm-1": 791, "optical_frequencies_at_gamma_cm-1": [58, 58, 59, 59, 62, 79, 105, 105, 134, 160, 188, 188, 194, 194, 202, 219, 219, 231, 231, 239, 249, 249, 287, 287, 288, 314, 321, 321, 338, 353, 359, 359, 361, 361, 392, 437, 439, 439, 441, 546, 551, 551, 565, 578, 578, 594, 616, 616, 699, 702, 702], "highest_longitudinal_frequency_at_gamma_cm-1": 785, "frequencies_at_zone_boundary_cm-1": {"q = (0, 1/2, 1)": [31, 38, 52, 54, 60, 63, 65, 65, 107, 126, 132, 140, 157, 166, 169, 184, 199, 210, 217, 218, 227, 234, 241, 253, 265, 292, 314, 319, 324, 324, 332, 333, 336, 357, 368, 409, 412, 418, 431, 450, 454, 470, 485, 486, 511, 529, 577, 580, 633, 647, 665, 682, 709, 738], "q = (0, 0, 3/2)": [35, 35, 55, 55, 60, 65, 65, 75, 96, 96, 115, 118, 154, 188, 188, 198, 198, 214, 214, 216, 224, 224, 246, 246, 250, 311, 311, 312, 321, 321, 334, 337, 340, 340, 361, 361, 361, 389, 427, 441, 466, 466, 536, 551, 551, 572, 578, 578, 594, 618, 618, 682, 682, 791], "q = (1/2, 0, 1/2)": [41, 48, 52, 53, 63, 70, 78, 86, 88, 100, 133, 145, 154, 158, 164, 187, 195, 217, 218, 220, 226, 235, 255, 258, 259, 284, 287, 319, 322, 323, 330, 333, 344, 369, 370, 401, 419, 421, 424, 438, 459, 459, 502, 504, 508, 529, 572, 580, 629, 645, 680, 702, 709, 709]}, "dispersion_cm-1": {"(ζ, 0, 0)": {"ζ = 0": [0, 0, 0, 58, 58, 59, 62, 79, 79, 105, 105, 134, 160, 188, 188, 194, 194, 202, 219, 219, 231, 231, 239, 249, 251, 287, 288, 290, 314, 321, 338, 343, 353, 359, 361, 361, 392, 416, 437, 439, 439, 441, 546, 551, 565, 572, 578, 594, 616, 616, 656, 699, 702, 703], "ζ = 3/4*": [37, 43, 54, 54, 61, 69, 78, 86, 94, 107, 121, 122, 140, 174, 181, 188, 198, 215, 217, 223, 224, 236, 241, 248, 260, 296, 297, 316, 321, 329, 340, 342, 349, 350, 367, 373, 380, 397, 425, 450, 458, 464, 500, 526, 536, 562, 567, 583, 610, 635, 653, 687, 693, 763], "ζ = 3/2": [31, 38, 52, 54, 60, 63, 65, 65, 107, 126, 132, 140, 157, 166, 169, 184, 199, 210, 217, 218, 227, 234, 241, 253, 265, 292, 314, 319, 324, 324, 332, 333, 336, 357, 368, 409, 412, 418, 431, 450, 454, 470, 485, 486, 511, 529, 577, 580, 633, 647, 665, 682, 709, 738]}, "(ζ, ζ, 0)": {"ζ = 0": [0, 0, 0, 58, 58, 59, 62, 79, 79, 105, 105, 134, 160, 188, 188, 194, 194, 202, 219, 219, 231, 231, 239, 249, 251, 287, 288, 290, 314, 321, 338, 343, 353, 359, 361, 361, 392, 416, 437, 439, 439, 441, 546, 551, 565, 572, 578, 594, 616, 616, 656, 699, 702, 703], "ζ = 1/3*": [39, 45, 50, 59, 61, 63, 67, 91, 105, 116, 120, 142, 146, 157, 181, 193, 194, 202, 205, 227, 236, 242, 249, 255, 259, 288, 306, 310, 316, 330, 334, 343, 347, 350, 387, 406, 409, 410, 417, 453, 454, 462, 491, 506, 539, 541, 541, 543, 652, 653, 671, 687, 705, 727], "ζ = 1/2": [31, 38, 52, 54, 60, 63, 65, 65, 107, 126, 132, 140, 157, 166, 169, 184, 199, 210, 217, 218, 227, 234, 241, 253, 265, 292, 314, 319, 324, 324, 332, 333, 336, 357, 368, 409, 412, 418, 431, 450, 454, 470, 485, 486, 511, 529, 577, 580, 633, 647, 665, 682, 709, 738]}, "(0, 0, ζ)": {"ζ = 0": [0, 0, 0, 58, 58, 59, 59, 62, 96, 105, 105, 134, 160, 188, 188, 194, 194, 202, 219, 219, 231, 231, 240, 249, 249, 287, 287, 314, 321, 321, 332, 346, 353, 359, 359, 361, 361, 392, 437, 439, 439, 441, 546, 551, 551, 572, 578, 578, 594, 616, 616, 702, 702, 785], "ζ = 3/4*": [30, 30, 56, 57, 57, 57, 57, 63, 101, 101, 105, 124, 156, 188, 188, 196, 196, 210, 217, 217, 227, 227, 245, 247, 247, 297, 297, 313, 321, 321, 333, 341, 352, 352, 358, 361, 361, 391, 433, 441, 452, 452, 540, 551, 551, 573, 578, 578, 594, 617, 617, 693, 693, 788], "ζ = 3/2": [35, 35, 55, 55, 60, 65, 65, 75, 96, 96, 115, 118, 154, 188, 188, 198, 198, 214, 214, 216, 224, 224, 246, 246, 250, 311, 311, 312, 321, 321, 334, 337, 340, 340, 361, 361, 361, 389, 427, 441, 466, 466, 536, 551, 551, 572, 578, 578, 594, 618, 618, 682, 682, 791]}}, "density_of_states": {"bin_width_cm-1": 40, "percent_of_modes": [2, 11, 6, 5, 7, 9, 6, 6, 11, 5, 5, 5, 3, 4, 4, 2, 3, 4, 1, 0]}, "mean_frequency_cm-1": 319, "mean_frequency_by_element_cm-1": {"Cs": 57, "Li": 316, "Al": 463, "F": 328}, "debye_temperature_of_the_mean_frequency_K": 613, "widest_gap_cm-1": 18, "branch_groups": [{"branches": 25, "range_cm-1": [0, 266], "kinetic_energy_percent": {"F": 68, "Cs": 24}}, {"branches": 17, "range_cm-1": [284, 470], "kinetic_energy_percent": {"F": 70, "Li": 16, "Al": 14}}, {"branches": 12, "range_cm-1": [476, 791], "kinetic_energy_percent": {"F": 59, "Al": 40}}], "zero_point_energy_meV_per_atom": 59.4, "vibrational_free_energy_meV_per_atom": {"50 K": 59, "100 K": 56, "200 K": 44, "298 K": 24, "600 K": -75, "1000 K": -263}, "vibrational_entropy_J_per_K_mol_atoms": {"50 K": 2.8, "100 K": 7.3, "200 K": 16.1, "298 K": 23.4, "600 K": 38.7, "1000 K": 50.9}, "isochoric_heat_capacity_J_per_K_mol_atoms": {"50 K": 4.4, "100 K": 9.2, "200 K": 16.3, "298 K": 19.9, "600 K": 23.4, "1000 K": 24.4}, "isochoric_specific_heat_at_298_K_J_per_g_K": 0.615, "mean_on_site_force_constant_N_per_m": {"Cs": 31, "Li": 43, "Al": 402, "F": 154}, "rms_displacement_along_one_axis_at_298_K_Å": {"Cs": 0.146, "Li": 0.129, "Al": 0.079, "F": 0.114}, "rms_displacement_along_one_axis_at_0_K_Å": {"Cs": 0.049, "Li": 0.091, "Al": 0.045, "F": 0.063}, "rms_displacement_by_axis_at_298_K_Å": {"Cs": {"c": 0.128, "perpendicular to c": 0.154}, "Li": {"c": 0.127, "perpendicular to c": 0.13}, "Al": {"c": 0.088, "perpendicular to c": 0.074}, "F": {"c": 0.118, "perpendicular to c": 0.112}}}, "structure": {"cell": {"a": 6.974, "c": 17.488}, "sites": [["Cs", "6c", 0, 0, 0.373], ["Li", "3a", 0, 0, 0], ["Al", "9d", 0.5, 0, 0.5], ["F", "18h", 0.1255, 0.8745, 0.1821], ["F", "18h", 0.1385, 0.8615, 0.9317]], "relaxed_in": "r²SCAN", "starting_structure": "a measured one from the Crystallography Open Database"}, "ground_state": {"method": "r²SCAN", "program": "dft", "energy_above_hull_meV_per_atom": 0, "magnetic_order": "none"}, "notes_on_the_results": {"notes": ["The zone's boundary is listed only where a wave doubles the cell. The softest mode there has 52% of its kinetic energy on F and 41% on Cs. F moves furthest."]}, "run_times": {"this_property": ["r²SCAN single point, 17 runs (18 atoms, 4×4×4 k-mesh): 12 to 34 s each on 4 vCPUs (AMD EPYC), summing to 6.7 min.", "r²SCAN single point, 40 runs (36 atoms, 32 k-points): 14 to 21 s each on 16 vCPUs (AMD EPYC), summing to 11 min.", "r²SCAN DFPT permittivity and Born charges with their ground state (18 atoms, 50 k-points, further k-points of its own for the field's response): 17 s on 4 vCPUs (Intel Xeon 6975P-C).", "phonopy, phonon spectrum and thermal properties from given force constants (18 atoms): 13 s on 4 vCPUs (Intel Xeon).", "phonopy, phonon density of states from given force constants (18 atoms): 6 s on 4 vCPUs (Intel Xeon).", "phonopy, phonon dispersion from given force constants (18 atoms): 2 s on 4 vCPUs (Intel Xeon).", "Together these used 3.4 vCPU-hours."]}}